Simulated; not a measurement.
{"formula": "RbBSe3", "space_group": "P2_1/c", "property": "point defect", "of": {"defect": "I on Se's site", "site": ["Se", "4e", 0.0353, 0.6921, 0.8633]}, "method": {"name": "HSE06 supercell at one k-point, with the atoms held where r²SCAN+rVV10 left them after a search in PBEsol, and corrected for its size", "program": "VASP 6.6.1, with our DFT code for the band gap and the permittivities, and pydefect 0.10.1 for the correction", "known_error": "Twenty donors' levels were 0.13 eV from measured ones on average, but the eight deeper than 0.1 eV were 0.3 off and the worst 1.2; it binds localised holes less deeply than our study in r²SCAN, by up to 2 eV in the widest gaps."}, "notes": ["Charges from +1 to −1 were calculated, in a supercell of 60 atoms whose images lie 10.6 Å apart. There, at one mean-value k-point, away from Γ, VASP relaxed 13 defect structures with PBEsol, and then, with r²SCAN+rVV10, the best at each charge that the defect held. A relaxation stops, often at its first step in the second functional, once it is predicted to gain under 4 meV more in the first or 8 meV in the second, and that gain is counted. One that runs out of steps may have up to 50 meV left. The size correction (after Kumagai and Oba) uses a static permittivity of 6.1 to 9.7 by axis. Of three sites it is on the one that is lowest at a charge of +1, by 0.16 and 0.23 eV in PBEsol. Its other charges were started only there, and on another site its levels may differ.", "Only the nearest neighbours are listed, so longer bonds may be left out.", "The remaining notes are on the crystal's structure and ground state.", "The gap in r²SCAN+rVV10 is typically 20 to 30% too narrow, by our tests."], "caution": "Some of these results are doubtful; see the notes after them.", "values": {"host_band_gap_eV": 2.5, "stable_charges": [1, -1], "further_charges_may_be_stable": true, "transition_levels": [{"charges": "+1/-1", "above_valence_band_eV": 1.2, "below_conduction_band_eV": 1.31}]}, "structure": {"cell": {"a": 7.211, "b": 12.312, "c": 6.169, "beta": 105.11}, "sites": [["Rb", "4e", 0.2437, 0.0764, 0.2948], ["B", "4e", 0.1982, 0.7294, 0.1789], ["Se", "4e", 0.0353, 0.6921, 0.8633], ["Se", "4e", 0.2969, 0.5872, 0.3384], ["Se", "4e", 0.4427, 0.6805, 0.6767]], "relaxed_in": "r²SCAN+rVV10", "starting_structure": "a measured one from the Crystallography Open Database"}, "ground_state": {"method": "r²SCAN+rVV10", "program": "our DFT code", "energy_above_hull_meV_per_atom": 0, "magnetic_order": "none"}, "notes_on_the_results": {"notes": ["VASP then ran HSE06 on four of the defect's structures and on the perfect cell, with the atoms held. Those are the states that were stable in r²SCAN or might become so, and the hybrid hasn't tested any other charge. The valence-band top is the perfect cell's highest level, moved by r²SCAN's step from its k-point to the true top, and the gap of 2.5 eV is HSE06's by our DFT code.", "As the Fermi level rises through the gap, the defect's charge goes from +1 to −1. (+1/−1) lies 1.20 eV above the valence-band top and 1.31 eV below the conduction-band bottom. It takes more than one electron at once, but there the charge 0 lies 0.00 eV higher, so near that a negative U isn't shown.", "Counting from the valence-band top, the study from r²SCAN+rVV10's energies, in the same gap, has (+1/0) unsettled at 0.75 eV; (0/−1) at 1.37 eV. That study's energy at a charge of 0 isn't plain r²SCAN's, whose self-interaction tends to spread a carrier. The trapped hole's energy is taken from its orbital, as calculated in the same structure without that carrier.", "At a charge of +1, it has 1 B at 2.30 Å, where Se had 2 B at 2.05 to 2.07 Å (of which 1 B is now 3.20 Å away), and lies 0.4 Å off the site, and one B atom has moved 0.8 Å away from the defect's site. At a charge of −1, it has 1 B at 2.34 Å, where Se had 2 B at 2.05 to 2.07 Å (of which 1 B is now 3.47 Å away), and lies 0.5 Å off the site, and one Se atom has moved 1.1 Å off its site.", "With self-interaction taken out, the study in r²SCAN traps a hole 1.37 eV from the valence-band top, at a charge of 0. Methods can differ by half an eV or more on such a carrier, even on one structure.", "HSE06 often makes so wide a gap too narrow, by a few tenths of an eV or, in the widest, by over 2 eV, so levels may lie further from one edge or both than is given, and one just inside the true gap may be missed."]}, "run_times": {"this_property": ["Our DFT code, r²SCAN single point (20 atoms, 18 k-points): 28 s on 4 vCPUs (AMD EPYC).", "Our DFT code, r²SCAN single point (20 atoms, 90 k-points): 13 s on 16 vCPUs (AMD EPYC).", "Our DFT code, r²SCAN single point with band energies, 3 runs (20 atoms, 18 k-points): from 12 s (bands at 24 k-points) to 17 s (bands at 60 k-points) on 16 vCPUs (AMD EPYC), summing to 42 s.", "Our DFT code, r²SCAN single point with band energies (20 atoms, 18 k-points, bands at 12 k-points): 42 s on 4 vCPUs (AMD EPYC).", "Our DFT code, HSE06 single point with band energies (20 atoms, 18 k-points, bands at 4 k-points): 1.8 min on 32 vCPUs (AMD EPYC).", "Our DFT code, r²SCAN single point with band energies (20 atoms, 40 k-points, bands at 4 k-points): 18 s on 4 vCPUs (AMD EPYC).", "Our DFT code, r²SCAN DFPT Γ-point phonons, permittivity and Born charges with their ground state (20 atoms, 40 k-points, further k-points of its own for the field's response): 3.2 min on 16 vCPUs (Intel Xeon).", "pydefect, finite-size charge corrections, 31 runs: 2 to 4 s each on 4 vCPUs (AMD EPYC), summing to 86 s.", "Its runs, timed or not, include those on the perfect crystal, and the semilocal search for the defect's structures."]}}